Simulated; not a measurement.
{"formula": "ScTi5Ru6", "space_group": "Immm", "property": "electric field gradients and quadrupole couplings", "method": {"name": "r²SCAN", "program": "dft", "known_error": "In our tests on 74 crystals, 83 quadrupole couplings of various elements lay typically 10% from the measured ones, and within 25% four times in five, though small ones can be far off."}, "notes": ["The gradients are for atoms at rest. Vzz is the tensor's principal value of largest size. A coupling is the size of eQVzz/h, for the isotope's tabulated quadrupole moment Q (Stone, IAEA, INDC(NDS)-0833, 2021). A site's number counts its element's sites in the structure's order."], "caution": "Some of these results are doubtful; see the notes after them.", "values": {"sites": {"Sc": {"Vzz_1e21_V_per_m2": 0.23, "asymmetry": 0.85, "Vzz_axis": "along b", "isotope": "45Sc", "quadrupole_coupling_size_MHz": 1.21, "highest_NQR_line_MHz": 0.24}, "Ti1": {"Vzz_1e21_V_per_m2": -0.66, "asymmetry": 0.09, "isotope": "49Ti", "quadrupole_coupling_size_MHz": 3.94, "highest_NQR_line_MHz": 0.844}, "Ti2": {"Vzz_1e21_V_per_m2": null}, "Ti3": {"Vzz_1e21_V_per_m2": 0.31, "asymmetry": 0.06, "isotope": "49Ti", "quadrupole_coupling_size_MHz": 1.87, "highest_NQR_line_MHz": 0.4}, "Ru1": {"Vzz_1e21_V_per_m2": 1.4, "asymmetry": 0.42, "isotope": "101Ru", "quadrupole_coupling_size_MHz": 15.5, "highest_NQR_line_MHz": 4.51}, "Ru2": {"Vzz_1e21_V_per_m2": 1.22, "asymmetry": 0.3, "isotope": "101Ru", "quadrupole_coupling_size_MHz": 13.5, "highest_NQR_line_MHz": 3.99}}}, "structure": {"cell": {"a": 4.365, "b": 6.176, "c": 13.092}, "sites": [["Sc", "2a", 0, 0, 0], ["Ti", "2d", 0.5, 0, 0.5], ["Ti", "4i", 0, 0, 0.3338], ["Ti", "4j", 0.5, 0, 0.1679], ["Ru", "4h", 0, 0.243, 0.5], ["Ru", "8l", 0, 0.2534, 0.1694]], "relaxed_in": "r²SCAN", "starting_structure": "a calculated one from the Alexandria database"}, "ground_state": {"method": "r²SCAN", "program": "dft", "energy_above_hull_meV_per_atom": 4, "magnetic_order": "none"}, "notes_on_the_results": {"notes": ["In 10²¹ V/m², Vzz comes out as +0.15 (asymmetry 0.55) at Ti2. That isn't given as a value, since it changes much with the k-points.", "At Sc, a coarser mesh of k-points changes the gradient by 12%.", "At Ti1, Ti3, Ru1 and Ru2, a coarser mesh of k-points may change the gradient by up to a quarter, or by 0.04 × 10²¹ V/m² where it is small.", "Where the asymmetry is near 1, Vzz's sign and axis say little."]}, "run_times": {"this_property": ["r²SCAN single point with electric field gradients (12 atoms, 1,125 k-points): 19 s on 16 vCPUs (AMD EPYC).", "r²SCAN single point with electric field gradients (12 atoms, 480 k-points): 26 s on 4 vCPUs (AMD EPYC).", "Together these used 6.8 vCPU-minutes."]}}